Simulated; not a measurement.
{"formula": "Sr2Cu5F14", "space_group": "C2/c", "property": "Bader charges", "method": {"name": "r²SCAN+U (U = 3 eV on Cu), with Bader's analysis of the density", "program": "our DFT code", "known_error": "In our tests on over 100 crystals, our DFT code's and VASP's mean charges of an element differed by 0.01 e in the median, and by about 0.3 e at most, in perchlorates, where our DFT code's match a calculation with all the electrons."}, "notes": ["A Bader charge is not an oxidation state: in a salt it's usually smaller, and in an alloy it also counts how the atoms share the space.", "Our own script averages the atoms' charges, and gives any maximum of the density on a bond between two like atoms of a non-metal or metalloid to those atoms.", "The remaining notes are on the crystal's structure and ground state.", "In our tests on five chlorides and bromides, the gap in r²SCAN with a U was up to 1.5 eV too narrow. We have tested no fluoride, whose gap may be several eV too narrow.", "r²SCAN+U can choose the wrong magnetic order, or give one to a crystal that really has none."], "values": {"mean_charges_e": {"Sr": 1.76, "Cu": 1.43, "F": -0.76}, "mean_basin_volumes_Å3": {"Sr": 16.7, "Cu": 9.1, "F": 12.8}}, "structure": {"cell": {"a": 17.727, "b": 6.464, "c": 10.241, "beta": 118.21}, "sites": [["Sr", "8f", 0.1707, 0.1153, 0.1388], ["Cu", "4e", 0, 0.1396, 0.25], ["Cu", "8f", 0.0394, 0.3535, 0.6424], ["Cu", "8f", 0.1749, 0.3853, 0.4929], ["F", "8f", 0.0396, 0.351, 0.1353], ["F", "8f", 0.0443, 0.0614, 0.6466], ["F", "8f", 0.0778, 0.3533, 0.895], ["F", "8f", 0.1101, 0.135, 0.4125], ["F", "8f", 0.1501, 0.345, 0.655], ["F", "8f", 0.221, 0.3615, 0.3596], ["F", "8f", 0.2472, 0.0905, 0.8903]], "relaxed_in": "r²SCAN+U (U = 3 eV on Cu)", "starting_structure": "a calculated one from the Open Quantum Materials Database"}, "ground_state": {"method": "r²SCAN+U", "program": "our DFT code", "energy_above_hull_meV_per_atom": 18, "magnetic_order": "antiferromagnetic"}, "run_times": {"this_property": ["Our DFT code, r²SCAN+U single point with Bader charges (42 atoms, 72 k-points, spin-polarised): 1.8 min on 16 vCPUs (AMD EPYC)."]}}